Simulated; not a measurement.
{"subject": "A step of wet etching: the Ge–Si bond of GeH(GeH₃)(SiH₃)–SiH₃, attacked in water by water, with 3 further water molecules", "context": "The cluster is a free molecule that stands for one site of SiGe, with no lattice to hold it. The etchant is met in rinses and every aqueous bath. Clusters and etchants are crossed systematically, so this needn't be a workable etch, and one step's rate isn't a film's etch rate.", "cluster_smiles": "[SiH3][GeH:1]([GeH3])[SiH3:2]", "etchant_smiles": "[OH2:3]", "numbered_atoms": "1 is the centre, 2 leaves it, and 3 or an atom like it attacks. Protons on N, O, S and halogens are free to move, so the names are of the starting forms.", "total_charge": 0, "method": {"search": "A learned potential (OrbMol-v2), with a correction for the solvent that we fitted to DFT, searched at random for the complexes, intermediates and saddles, with protons passing directly or by way of the other molecules. It kept only paths on which the named etchant breaks the named bond, though a water may bind the centre too, and which leave the cluster's other bonds whole. So an attack by another of the molecules, on another bond or on a capping group may be faster. Most of that search ran on a quicker network that we taught to copy the potential, which then refined the lowest. All structures are closed shells, so no path by way of radicals, or of the solid's own electrons and holes, was searched.", "structures_and_vibrations": "B3LYP-D4 in PySCF, in a C-PCM continuum of water with SMD's radii (but at least 2 Å for metals), then converged the lowest candidates, followed each saddle downhill to both its ends by relaxations in short steps, and gave the vibrations, by differences of its forces. Its basis is def2-SVP on H to F, and def2-TZVP on heavier atoms without the main groups' f functions, with diffuse functions on N, chalcogens and halogens. Every structure, vibration and energy here is from DFT or beyond. ", "energies": "Final energies are single points by PySCF, in the def2-TZVPD basis with density fitting, in SMD's continuum of water at 25 °C, with SMD18's radii for Br and I and at least 2 Å for each metal. Elements past Kr have def2's scalar-relativistic core potentials, and there is no other relativity, no spin–orbit coupling and no counterpoise correction. The second continuum is C-PCM, with 1.2 times the van der Waals radii (1.32 Å for H, and at least 2.4 Å for metals) and no surface tensions. The values in a vacuum are on the same structures. There most ions with two or more negative charges don't bind their last electrons, which only the basis holds in. CCSD(T) is a composite estimate of its basis limit in a vacuum, with ωB97M-V's solvation energy added: Hartree–Fock in quadruple zeta, MP2's correlation extrapolated from triple and quadruple zeta (both by PySCF), and Psi4's DLPNO-CCSD(T) less its local MP2 in triple zeta, with its normal cut-offs, but for a tight one on pairs and looser ones on triples. The bases are jun-cc-pV(n+d)Z for H, B to F and Al to Cl, cc-pwCVnZ for the d block, and aug-cc-pwCVnZ less its highest diffuse shell for the heavier p block, with core potentials from Cu on. The d block's outer cores and the heavier p block's d shells are correlated, and other cores are frozen. On 14 small reactions of ours, the local approximation was 0.014 eV (0.6% of their mean size) from canonical CCSD(T) on average, and at most 0.04 eV (3%), and bound every complex a little too weakly.", "charges_and_bond_orders": "Charges, Wiberg's bond orders (both in intrinsic atomic orbitals) and frontier levels are ωB97M-V's in SMD. Atoms are numbered by their lines in that point's own structure, and angles are in degrees.", "free_energies": "A free energy adds to each method's energy the zero-point and thermal terms of a rigid rotor and harmonic oscillator, with Grimme's free-rotor entropy for soft modes, at 1 mol/L. Each state is the lowest arrangement that was found for it, with no symmetry number or entropy of conformers, so values are for one bond. Changes of conformer and of hydrogen bonds, the moves of protons away from an intermediate's centre or within the reactants' and products' complexes, and a metal's uptake of water are all taken to be fast.", "barriers_and_rates": "The barrier is the largest rise in free energy along the path, from the separate reactants, their complex, or any intermediate that is reached before that rise's top. B3LYP-D4, with estimated thermal terms, judges which minima off the path are so reached. But where such a minimum seemed deep enough to raise the barrier, and its way in lay within about 30 kJ/mol of that top, ωB97M-V at 25 °C settles it for all methods. Every method's barrier is along the path that is lowest by ωB97M-V, which needn't be its own lowest. Rates are Eyring's, with no tunnelling or recrossing. The continuum is that of pure water at 25 °C at every temperature, which is a rough stand-in for a hot or concentrated bath, and its own entropy is counted in the energy. Bringing molecules together costs a gas's entropy here, so a barrier from the separate reactants probably grows too fast with temperature, by roughly 15 kJ/mol in 100 K, and these rates give no reliable activation energy."}, "known_errors": "These calculations missed their check against measurements, in every method. On 31 measured rates of molecules in water, ωB97M-V's barriers are 13 kJ/mol (17%) off on average, which is over a hundredfold in rate. It orders 49 of 53 clearly different pairs of molecules' rates rightly, but its differences are about as far off as the measured ones are large. Against 19 etch rates of Si, Ge and their compounds, each taken as one site's barrier, it's 27 kJ/mol (30%) off, and orders only 16 of 21 clear pairs rightly, so it doesn't predict selectivities. Its 22 activation energies are 30 kJ/mol (51%) too low on average. No molecule tested an oxidation, fluoride's attack on Si, or any bond of Si or Ge but Si–O, and nothing tested HfO₂, ZrO₂, a low-k film or any III–V compound but AlN. For bonds of Ge, ωB97M-V rightly makes SiGe slower than Si in TMAH, but with a barrier 40 kJ/mol (46%) too high. That of Ge in H₂O₂ is 57 (83%) too high, which wrongly makes it slower than Si there, though it really etches far faster. In our own tests, three new searches in place of the one, with an earlier and less thorough way of following them up, moved 102 barriers by 4 kJ/mol (6%) on average, 13 of them by over 10, and by at most 26. Converging and vibrating the structures again in a triple-zeta basis on every atom moved 21 smaller cases' barriers by 1.2 kJ/mol (1.4%) on average, and by at most 4. The forces leave out the grid's response. Adding it, on a finer grid, moved 34 structures' free energies by 0.3 kJ/mol on average (0.4% of a typical barrier), and by at most 3.", "separate_reactants": {"about": "The zero of every level is the cluster alone at 1 mol/L, and the etchant together with its waters at 13.8 mol/L, which is pure water's 55.3 shared among such clusters, each in the continuum.", "cluster": {"centre": "Ge2", "centre's_charge": -0.08, "centre's_neighbours": [{"atoms": "Ge2–Si3", "group": "SiH₃, which leaves", "length_ang": 2.39, "bond_order": 0.99, "charge": 0.45}, {"atoms": "Ge2–Si1", "group": "SiH₃", "length_ang": 2.39, "bond_order": 0.99, "charge": 0.45, "angle_from_the_leaving_atom": 110}, {"atoms": "Ge2–Ge4", "group": "GeH₃", "length_ang": 2.44, "bond_order": 0.99, "charge": 0.29, "angle_from_the_leaving_atom": 110}, {"atoms": "Ge2–H8", "group": "H", "length_ang": 1.547, "bond_order": 0.96, "charge": -0.06, "angle_from_the_leaving_atom": 109}], "highest_filled_eV": -9.432, "lowest_empty_eV": 1.057}, "etchant_with_its_waters": {"molecules": "4 H₂O", "highest_filled_eV": -11.552}}, "mechanism": "direct: no adduct of the new group was found to lie on the path", "lowest_path_found": [{"point": "the reactants' complex", "molecules": "Ge₂Si₂H₁₀ + 4 H₂O", "free_energy_at_25_C_kJ_per_mol": {"ωB97M-V": 19.2, "PBE0-D3(BJ)": 17.4, "r²SCAN-D4": 18.9, "LC-ωPBE-D3(BJ)": 16.9, "ωB97M-V in C-PCM": 32.4}, "energy_without_thermal_terms_by_ωB97M-V_kJ_per_mol": -23.6, "centre": "Ge2", "centre's_charge": -0.08, "centre's_neighbours": [{"atoms": "Ge2–Si4", "group": "SiH₃, which leaves", "length_ang": 2.39, "bond_order": 1.0, "charge": 0.44}, {"atoms": "Ge2–Si1", "group": "SiH₃", "length_ang": 2.39, "bond_order": 0.99, "charge": 0.45, "angle_from_the_leaving_atom": 110}, {"atoms": "Ge2–Ge3", "group": "GeH₃", "length_ang": 2.442, "bond_order": 0.99, "charge": 0.28, "angle_from_the_leaving_atom": 110}, {"atoms": "Ge2–H12", "group": "H", "length_ang": 1.543, "bond_order": 0.96, "charge": -0.06, "angle_from_the_leaving_atom": 109}]}, {"point": "saddle 1", "what": "Between the two ends of its descents, Ge2–O8 forms and Ge2–Si4 breaks.", "unstable_mode_per_cm": "169i", "that_mode_mostly_changes": ["Ge2–Si4"], "free_energy_at_25_C_kJ_per_mol": {"ωB97M-V": 196.2, "PBE0-D3(BJ)": 197.9, "r²SCAN-D4": 200.6, "LC-ωPBE-D3(BJ)": 209.2, "ωB97M-V in C-PCM": 210.1}, "energy_without_thermal_terms_by_ωB97M-V_kJ_per_mol": 156.1, "centre": "Ge2", "centre's_charge": 0.44, "centre's_neighbours": [{"atoms": "Ge2–Si4", "group": "SiH₃, which leaves", "length_ang": 3.332, "bond_order": 0.11, "charge": -0.28}, {"atoms": "Ge2–Si1", "group": "SiH₃", "length_ang": 2.392, "bond_order": 0.97, "charge": 0.44, "angle_from_the_leaving_atom": 73}, {"atoms": "Ge2–Ge3", "group": "GeH₃", "length_ang": 2.444, "bond_order": 0.97, "charge": 0.3, "angle_from_the_leaving_atom": 103}, {"atoms": "Ge2–O8", "group": "OH₂", "length_ang": 1.993, "bond_order": 0.51, "charge": -0.68, "hydrogen_bonds_accepted": 0, "angle_from_the_leaving_atom": 153}, {"atoms": "Ge2–H12", "group": "H", "length_ang": 1.529, "bond_order": 0.95, "charge": -0.05, "angle_from_the_leaving_atom": 70}]}, {"point": "intermediate 1", "what": "an intermediate with the bond broken and a new group on the centre", "molecules": "Ge₂SiH₉O⁺ + SiH₃⁻ + 3 H₂O", "free_energy_at_25_C_kJ_per_mol": {"ωB97M-V": 191.4, "PBE0-D3(BJ)": 188.0, "r²SCAN-D4": 188.1, "LC-ωPBE-D3(BJ)": 200.9, "ωB97M-V in C-PCM": 208.4}, "energy_without_thermal_terms_by_ωB97M-V_kJ_per_mol": 149.1, "centre": "Ge2", "centre's_charge": 0.49, "centre's_neighbours": [{"atoms": "Ge2–Si4", "group": "SiH₃, which leaves", "length_ang": 4.337, "bond_order": 0, "charge": -0.28}, {"atoms": "Ge2–Si1", "group": "SiH₃", "length_ang": 2.407, "bond_order": 0.97, "charge": 0.44, "angle_from_the_leaving_atom": 66}, {"atoms": "Ge2–Ge3", "group": "GeH₃", "length_ang": 2.44, "bond_order": 0.98, "charge": 0.31, "angle_from_the_leaving_atom": 73}, {"atoms": "Ge2–O5", "group": "OH₂", "length_ang": 1.924, "bond_order": 0.59, "charge": -0.69, "hydrogen_bonds_accepted": 0, "angle_from_the_leaving_atom": 79}, {"atoms": "Ge2–H12", "group": "H", "length_ang": 1.543, "bond_order": 0.95, "charge": -0.07, "angle_from_the_leaving_atom": 176}]}, {"point": "saddle 2", "what": "Between the two ends of its descents, H19 moves from O5 to O6 and H21 moves from O6 to Si4.", "unstable_mode_per_cm": "640i", "that_mode_mostly_changes": ["O6–H19", "O5–H19"], "free_energy_at_25_C_kJ_per_mol": {"ωB97M-V": 188.9, "PBE0-D3(BJ)": 184.4, "r²SCAN-D4": 182.3, "LC-ωPBE-D3(BJ)": 197.6, "ωB97M-V in C-PCM": 204.0}, "energy_without_thermal_terms_by_ωB97M-V_kJ_per_mol": 155.7, "note": "By ωB97M-V, with the thermal terms, it lies under a neighbouring minimum, and so is no barrier from that side.", "centre": "Ge2", "centre's_charge": 0.49, "centre's_neighbours": [{"atoms": "Ge2–Si4", "group": "SiH₃, which leaves", "length_ang": 4.323, "bond_order": 0, "charge": -0.26}, {"atoms": "Ge2–Si1", "group": "SiH₃", "length_ang": 2.401, "bond_order": 0.97, "charge": 0.44, "angle_from_the_leaving_atom": 62}, {"atoms": "Ge2–Ge3", "group": "GeH₃", "length_ang": 2.445, "bond_order": 0.97, "charge": 0.28, "angle_from_the_leaving_atom": 70}, {"atoms": "Ge2–O5", "group": "OH₂", "length_ang": 1.897, "bond_order": 0.64, "charge": -0.74, "hydrogen_bonds_accepted": 0, "angle_from_the_leaving_atom": 85}, {"atoms": "Ge2–H12", "group": "H", "length_ang": 1.544, "bond_order": 0.95, "charge": -0.07, "angle_from_the_leaving_atom": 173}], "other_changing_bonds": [{"atoms": "O5–H19", "length_ang": 1.181, "bond_order": 0.45}, {"atoms": "O6–H19", "length_ang": 1.241, "bond_order": 0.39}, {"atoms": "O6–H21", "length_ang": 1.04, "bond_order": 0.64}]}, {"point": "the products' complex", "molecules": "Ge₂SiH₈O + SiH₄ + 3 H₂O", "free_energy_at_25_C_kJ_per_mol": {"ωB97M-V": 30.4, "PBE0-D3(BJ)": 44.2, "r²SCAN-D4": 36.8, "LC-ωPBE-D3(BJ)": 36.4, "ωB97M-V in C-PCM": 41.5}, "energy_without_thermal_terms_by_ωB97M-V_kJ_per_mol": -6.4, "centre": "Ge2", "centre's_charge": 0.52, "centre's_neighbours": [{"atoms": "Ge2–Si4", "group": "SiH₄, which leaves", "length_ang": 4.752, "bond_order": 0, "charge": 0.57}, {"atoms": "Ge2–Si1", "group": "SiH₃", "length_ang": 2.395, "bond_order": 0.98, "charge": 0.43}, {"atoms": "Ge2–Ge3", "group": "GeH₃", "length_ang": 2.444, "bond_order": 0.96, "charge": 0.25}, {"atoms": "Ge2–O7", "group": "OH", "length_ang": 1.845, "bond_order": 0.73, "charge": -0.86, "hydrogen_bonds_accepted": 1}, {"atoms": "Ge2–H12", "group": "H", "length_ang": 1.55, "bond_order": 0.93, "charge": -0.09}]}], "barrier": {"at_25_C_kJ_per_mol": {"ωB97M-V": 196.2, "PBE0-D3(BJ)": 197.9, "r²SCAN-D4": 200.6, "LC-ωPBE-D3(BJ)": 209.2, "ωB97M-V in C-PCM": 210.1}, "range_over_the_methods_kJ_per_mol": 13.9, "that_range_as_percent_of_ωB97M-V's_barrier": 7, "by_ωB97M-V_it_runs": "from the separate reactants to saddle 1", "its_parts_by_ωB97M-V_kJ_per_mol": {"energy_in_a_vacuum": 219.2, "the_continuum": -63.1, "zero_point_energy": -1.8, "thermal_enthalpy": 2.4, "minus_T_times_entropy": 39.5}, "the_same_rise_by_the_structures'_B3LYP-D4_kJ_per_mol": 206.6}, "rates": [{"celsius": 25, "barrier_by_ωB97M-V_kJ_per_mol": 196.2, "log10_of_the_rate_per_second_in_pure_water": {"ωB97M-V": -21.6, "PBE0-D3(BJ)": -21.9, "r²SCAN-D4": -22.3, "LC-ωPBE-D3(BJ)": -23.9, "ωB97M-V in C-PCM": -24.0}}, {"celsius": 80, "barrier_by_ωB97M-V_kJ_per_mol": 204.1, "log10_of_the_rate_per_second_in_pure_water": {"ωB97M-V": -17.3, "PBE0-D3(BJ)": -17.6, "r²SCAN-D4": -18.0, "LC-ωPBE-D3(BJ)": -19.2, "ωB97M-V in C-PCM": -19.4}}, {"celsius": 160, "barrier_by_ωB97M-V_kJ_per_mol": 215.6, "log10_of_the_rate_per_second_in_pure_water": {"ωB97M-V": -13.0, "PBE0-D3(BJ)": -13.3, "r²SCAN-D4": -13.6, "LC-ωPBE-D3(BJ)": -14.6, "ωB97M-V in C-PCM": -14.7}}], "net_reaction": {"about": "That bond's reaction with the neutral reagent, between separate molecules in the continuum with no explicit water, each at 1 mol/L but for water, which is pure. Against eight measured equilibria, ωB97M-V's net reactions are 28 kJ/mol (109%) too favourable for the four in which HF replaces a borate's OH, and 6 (47%) off on average for the rest.", "smiles": "O + [SiH3][GeH]([SiH3])[GeH3] >> [OH][GeH]([SiH3])[GeH3] + [SiH4]", "free_energy_at_25_C_kJ_per_mol": {"ωB97M-V": 3.4, "PBE0-D3(BJ)": 18.7, "r²SCAN-D4": 7.3, "LC-ωPBE-D3(BJ)": 13.7, "CCSD(T)": 11.7, "ωB97M-V in C-PCM": 4.3}, "energy_without_thermal_terms_by_ωB97M-V_kJ_per_mol": 22.1}, "other_saddles_or_held_points": {"about": "These are the structures' own B3LYP-D4 energies, with no thermal terms, above the reactants' complex. None is on the paths above.", "list": [{"between": ["the reactants' complex", "the products' complex"], "is_a_saddle": true, "energy_kJ_per_mol": 193.0, "changing_bonds_ang": ["Ge–Si 3.08", "Ge–O 2.00", "Si–H 2.51"]}]}, "starts_in_the_search": 8341, "series": ["GeH–SiH₃, with SiH₃ or GeH₃ on the centre, in which what changes is the number of GeH₃ groups on the centre", "GeH(GeH₃)(SiH₃)–SiH₃ with each etchant"], "structures_ang": {"the separate cluster": ["Si 0.939 -1.906 0.818", "Ge -0.486 -0.023 0.448", "Si 0.721 2.012 0.784", "Ge -1.411 -0.095 -1.809", "H 0.193 -3.178 0.631", "H 1.500 -1.887 2.195", "H 2.068 -1.877 -0.148", "H -1.654 -0.079 1.461", "H 1.845 2.096 -0.185", "H -0.163 3.190 0.580", "H 1.283 2.078 2.159", "H -2.207 -1.397 -2.033", "H -0.274 -0.036 -2.849", "H -2.354 1.102 -2.052"], "the reactants' complex": ["Si 0.998 -2.015 2.806", "Ge 0.027 -0.965 0.891", "Ge 0.561 -2.256 -1.112", "Si -2.340 -0.784 1.159", "O -1.235 2.908 -0.358", "O 1.740 1.269 -2.255", "O -0.998 1.065 -2.384", "O 1.516 3.037 -0.158", "H 2.472 -2.142 2.651", "H 0.724 -1.235 4.043", "H 0.427 -3.377 2.976", "H 0.625 0.451 0.749", "H 1.966 -1.888 -1.635", "H -0.461 -1.986 -2.236", "H 0.539 -3.766 -0.795", "H -2.922 -2.127 1.424", "H -2.969 -0.235 -0.071", "H -2.681 0.108 2.300", "H -0.263 2.992 -0.188", "H -1.614 2.611 0.483", "H 0.767 1.108 -2.350", "H 2.109 0.410 -1.997", "H -1.285 0.184 -2.099", "H -1.189 1.663 -1.619", "H 1.796 2.588 0.654", "H 1.689 2.381 -0.879"], "saddle 1": ["Si 0.299 -0.629 -1.698", "Ge 0.401 0.227 0.533", "Ge 2.615 0.307 1.564", "Si 0.426 2.866 -1.501", "O -2.912 -0.886 0.614", "O -2.716 1.485 -0.809", "O 0.537 -3.587 1.126", "O -0.499 -1.226 1.559", "H 1.371 -0.024 -2.521", "H -1.030 -0.456 -2.324", "H 0.580 -2.093 -1.592", "H -0.577 1.291 1.032", "H 2.760 -0.891 2.521", "H 3.684 0.218 0.461", "H 2.785 1.622 2.345", "H 0.300 4.314 -1.039", "H 1.146 3.115 -2.820", "H 1.683 2.545 -0.681", "H -2.849 -0.037 0.105", "H -1.471 -1.210 1.273", "H -1.811 1.818 -1.057", "H -3.194 1.442 -1.651", "H 0.855 -3.607 0.208", "H 1.334 -3.720 1.666", "H -0.122 -2.152 1.404", "H -3.596 -0.733 1.284"], "intermediate 1": ["Si 0.034 2.252 -1.056", "Ge 0.827 1.567 1.111", "Ge 2.908 0.315 1.352", "Si 0.795 -1.583 -1.870", "O -0.504 0.385 1.845", "O -2.875 0.595 0.917", "O -0.041 -2.065 1.319", "O -2.509 -1.347 -0.924", "H -0.769 1.183 -1.687", "H 1.209 2.593 -1.893", "H -0.806 3.466 -0.881", "H 0.725 2.714 2.138", "H 4.024 1.165 0.719", "H 3.193 0.118 2.852", "H 2.815 -1.045 0.648", "H 1.634 -0.313 -1.863", "H 0.265 -1.470 -3.295", "H 1.917 -2.576 -2.147", "H -0.317 -0.616 1.666", "H -1.463 0.549 1.509", "H -2.803 -0.068 0.178", "H -3.084 1.443 0.494", "H -0.847 -2.594 1.434", "H 0.095 -2.013 0.322", "H -2.885 -1.181 -1.803", "H -1.538 -1.471 -1.087"], "saddle 2": ["Si -2.476 2.055 -0.324", "Ge -0.447 1.347 -1.396", "Ge 1.701 1.463 -0.234", "Si -0.968 0.372 2.783", "O -0.749 -0.500 -1.706", "O -0.986 -1.761 0.346", "O 1.495 -1.708 -2.425", "O 1.628 -2.638 0.198", "H -2.182 2.742 0.955", "H -3.175 3.004 -1.230", "H -3.342 0.874 -0.097", "H -0.339 1.871 -2.844", "H 1.801 2.784 0.551", "H 1.843 0.274 0.728", "H 2.835 1.409 -1.279", "H -2.201 0.936 3.481", "H -0.182 1.671 2.677", "H -0.271 -0.178 4.026", "H -0.911 -1.107 -0.706", "H 0.074 -0.926 -2.097", "H -1.025 -1.067 1.120", "H 1.908 -3.543 0.408", "H 2.201 -1.060 -2.575", "H 1.673 -2.077 -1.529", "H 2.184 -2.063 0.751", "H -0.089 -2.174 0.415"], "the products' complex": ["Si 0.573 -2.570 1.533", "Ge -0.963 -0.733 1.548", "Ge -0.053 1.531 1.414", "Si 3.473 -0.028 -0.002", "O -0.390 -0.800 -2.186", "O -1.327 1.752 -2.558", "O -1.966 -1.015 0.025", "O -3.241 1.353 -0.627", "H 1.486 -2.470 2.699", "H 1.372 -2.560 0.282", "H -0.179 -3.850 1.612", "H -1.950 -0.844 2.738", "H -1.203 2.559 1.459", "H 0.899 1.800 2.596", "H 0.722 1.719 0.096", "H 2.763 -0.176 1.291", "H 3.993 1.356 -0.126", "H 4.603 -0.989 -0.057", "H -3.035 1.960 0.101", "H -0.931 -0.954 -1.368", "H -0.934 0.844 -2.512", "H 0.529 -0.781 -1.877", "H -2.591 1.585 -1.337", "H -1.679 1.831 -3.457", "H -2.509 -0.211 -0.171", "H 2.537 -0.307 -1.117"]}, "run_times": ["search by a learned potential (OrbMol-v2) plus a model of solvation (26 atoms): 732 s on 32 vCPUs (AMD EPYC).", "convergence of saddles, with the descents to their ends, by B3LYP-D4 in C-PCM water, in PySCF, 3 runs (26 atoms): 633 to 1,767 s each on 8 vCPUs (AMD EPYC, Intel Xeon).", "relaxation of the lowest candidates by B3LYP-D4 in C-PCM water, in PySCF, 3 runs (26 atoms): 381 to 537 s each on 8 vCPUs (AMD EPYC, Intel Xeon).", "vibrations by B3LYP-D4 in C-PCM water, in PySCF, 6 runs (14 to 26 atoms): 140 to 1,119 s each on 16 vCPUs (AMD EPYC, Intel Xeon).", "def2-TZVPD single points in PySCF, in four functionals in SMD water, and in ωB97M-V also in C-PCM and a vacuum, 11 runs (3 to 26 atoms): 18 to 855 s each on 4 vCPUs (AMD EPYC).", "search by a learned potential (OrbMol-v2) plus a model of solvation, 3 runs (12 to 14 atoms): 17 to 287 s each on 16 vCPUs (AMD EPYC).", "relaxation of the lowest candidates by B3LYP-D4 in C-PCM water, in PySCF, 5 runs (3 to 14 atoms): 15 to 133 s each on 4 vCPUs (AMD EPYC).", "vibrations by B3LYP-D4 in C-PCM water, in PySCF, 4 runs (3 to 12 atoms): 7 to 273 s each on 4 vCPUs (AMD EPYC, Intel Xeon).", "search by a learned potential (OrbMol-v2) plus a model of solvation, 2 runs (3 to 5 atoms): 10 to 16 s each on 4 vCPUs (AMD EPYC)."]}